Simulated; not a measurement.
{"formula": "ZrTiI6", "space_group": "C2/m", "property": "band gap", "method": {"name": "HSE06, without phonons or spin–orbit coupling, but for the values that name the coupling", "program": "dft", "known_error": "In our tests on 44 magnetic insulators of 3d metals, HSE06 missed the measured gap, mostly an edge of absorption, by 0.7 eV on average, and was usually too wide."}, "notes": ["Whether the gap is direct is judged in the zone of the magnetic cell, which is twice as large as the crystal's primitive cell and folds its bands.", "HSE06 can hold up moments and open a false gap in a compound that is really a metal, as many with one d electron or a mixed valence are.", "That is with the moments along c, and is only an estimate, since a magnet's band edges may be other states in the two methods.", "The remaining notes are on the crystal's structure and ground state.", "r²SCAN+U+rVV10 can choose the wrong magnetic order, or give one to a crystal that really has none.", "With a U, an order of the d orbitals can distort a crystal far more than it really does."], "values": {"band_gap_eV": 1.36, "gap_type": "indirect", "least_direct_gap_eV": 1.41, "band_gap_with_spin_orbit_eV": 1.35, "sizes_of_the_largest_moments_within_atomic_spheres_μB": {"Ti": 1.44}}, "structure": {"cell": {"a": 7.219, "b": 12.503, "c": 6.771, "beta": 90.21}, "sites": [["Zr", "2a", 0, 0, 0], ["Ti", "2c", 0, 0, 0.5], ["I", "4i", 0.323, 0, 0.2469], ["I", "8j", 0.1597, 0.1617, 0.751]], "relaxed_in": "r²SCAN+U+rVV10 (U = 1.4 eV on Ti)", "starting_structure": "a calculated one from the Open Quantum Materials Database"}, "ground_state": {"method": "r²SCAN+U+rVV10", "program": "dft", "energy_above_hull_meV_per_atom": 0, "band_gap_eV": 1.06, "band_gap_with_spin_orbit_eV": 1.06, "magnetic_order": "antiferromagnetic"}, "notes_on_the_results": {"notes": ["The gap with spin–orbit coupling is HSE06's, less the 0.01 eV that the coupling takes from the gap in r²SCAN+U+rVV10 on this structure.", "The remaining notes are on the crystal's structure and ground state.", "The crystal's structure is within 0.1 Å of space group P-31m.", "The crystal's relaxation began in space group P-31m with 8 atoms in the primitive cell, and didn't keep that symmetry."]}, "run_times": {"this_property": ["HSE06 single point with band energies, 2 runs (16 atoms, 18 k-points, bands at 5 k-points, spin-polarised): 1.9 to 2.4 min each on 32 vCPUs (Intel Xeon).", "PBEsol+U single point, 2 runs (16 atoms, 4 k-points, spin-polarised): 15 to 17 s each on 4 vCPUs (Intel Xeon).", "PBEsol+U search for the lowest filling of the orbitals (16 atoms, 4 k-points, spin-polarised, light settings): 2.4 min on 4 vCPUs (Intel Xeon).", "Together these used 2.5 vCPU-hours."]}}